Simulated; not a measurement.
{"formula": "RbGa(SeO3)(SeO4)", "space_group": "R-3m", "property": "refractive index and optical absorption", "method": {"name": "r²SCAN by independent particles, moved to HSE06's gap, without excitons, local fields, phonons or spin–orbit coupling", "program": "dft", "known_error": "In our tests on 54 crystals with direct gaps over 1.2 eV, it missed the refractive index measured below the gap by 3% on average, while Abbe numbers were about a quarter too high, and absorption near the edge was often only half the measured."}, "notes": ["The remaining notes are on the crystal's structure and ground state.", "The gap in r²SCAN is typically 20 to 30% too narrow, by our tests."], "structure": {"cell": {"a": 5.371, "c": 41.236}, "sites": [["Rb", "3a", 0, 0, 0], ["Rb", "3b", 0, 0, 0.5], ["Ga", "6c", 0, 0, 0.0987], ["Se", "6c", 0, 0, 0.2294], ["Se", "6c", 0, 0, 0.386], ["O", "6c", 0, 0, 0.3469], ["O", "18h", 0.1609, 0.8391, 0.7906], ["O", "18h", 0.1658, 0.8342, 0.0659]], "relaxed_in": "r²SCAN", "starting_structure": "a guess, made by putting other elements into another crystal's structure, and relaxing or resizing it with learned potentials"}, "values": {"refractive_index_at_long_wavelengths": 1.71, "electronic_permittivity": 2.93, "refractive_index_at_589_nm": 1.73, "refractive_index_at_589_nm_by_polarisation": {"across c": 1.76, "along c": 1.69}, "birefringence_at_long_wavelengths": 0.064, "birefringence_at_589_nm": 0.069, "abbe_number": 46, "onset_of_direct_absorption_at_1_per_μm_eV": 5.21, "onset_above_band_gap_eV": 0.76, "onset_of_direct_absorption_at_10_per_μm_eV": 6.34, "direct_absorption_at_589_nm_per_μm": 0, "efficiency_of_an_ideal_solar_cell_0.5_μm_thick_by_direct_absorption_percent": 0.0}, "ground_state": {"method": "r²SCAN", "program": "dft", "energy_above_hull_meV_per_atom": 7, "magnetic_order": "none"}, "notes_on_the_results": {"notes": ["Every transition is moved up by 1.25 eV, which makes the least direct gap 4.50 eV, as in HSE06. The band gap in HSE06 is 4.46 eV, and without phonons nothing is absorbed between the two.", "The transition across r²SCAN's least direct gap, at Γ, is forbidden or nearly so: its Kane energy 2|p|²/m is under 0.01 eV. The first transition at that point whose mean Kane energy is 1 eV or more lies 1.30 eV higher.", "Direct absorption that is under 1 per μm, but can still matter in a thick piece, begins at the least direct gap of 4.50 eV.", "Some polarisation reaches 1 per μm at 5.02 eV, and at 5.27 eV all of them do, a spread of 0.25 eV. By axis, it is first reached at 5.27 eV across c and 5.02 eV along c.", "Up to 12 eV, the mean ε₂, smoothed by 0.1 eV, has peaks of 3.6 at 7.5 eV and 3.4 at 10.0 eV.", "The onsets share the error of HSE06's gap. In our tests on crystals other than halides to which it gave 4 to 6 eV, HSE06 missed 14 measured band gaps by 0.4 eV on average, nearly always too narrow, and 28 edges of absorption by as much, either way."]}, "run_times": {"this_property": ["HSE06 single point with band energies (22 atoms, 16 k-points, bands at 3 k-points): 12 s on 16 vCPUs (AMD EPYC).", "r²SCAN single point with independent-particle optics (22 atoms, 64 k-points, 167 bands, k·p interpolation between the k-points): 71 s on 4 vCPUs (Intel Xeon).", "r²SCAN single point with independent-particle optics (22 atoms, 64 k-points, 1 k-point for the optics, 37 empty bands): 32 s on 4 vCPUs (Intel Xeon).", "Together these used 10 vCPU-minutes."]}}